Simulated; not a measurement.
{"formula": "Cu2HgIn2S5", "space_group": "Cm", "property": "Seebeck coefficient against doping and temperature", "of": {"carriers": "holes"}, "method": {"name": "Boltzmann equation at a constant relaxation time, on r²SCAN's bands with spin–orbit coupling", "program": "The DFT code and BoltzTraP2 26.3.1", "known_error": "In our tests on six undoped semimetals at 300 K, it had the wrong sign in four, and missed the measured coefficients by 9 to 177 μV/K. In later tests with the DFT code on ScAs and WSi₂, whose bands overlap by over 1 eV, it had the right signs, and missed their small coefficients by up to 7 μV/K. In our tests on 18 doped crystals with gaps under 1 eV in r²SCAN, it missed 76 measured coefficients by 24 μV/K in the median, and nine in ten by under 100. Our checks add no k-points between the lines that a note describes, so a value can occasionally be off by several times what they show, above all where many bands cross near an edge, as in a supercell."}, "notes": ["The undoped values hang on the gap, and the coefficient above all on the assumption that electrons and holes have the same relaxation time.", "Each mass is that of one parabolic band with as many holes and the same conductivity or Seebeck coefficient. Those are of the holes alone, and count the undoped crystal's own among them.", "While one sign of carrier conducts, the coefficient depends on how the relaxation time changes with energy, and not on its length. The second set of values has scattering in proportion to the density of states, which in doped crystals missed measurements by more, nearly always falling short, and sometimes had the wrong sign.", "Doping only moves the Fermi level in the static crystal's bands, which is crude at 10²¹ per cm³. Phonon drag and polarons are left out, and whether the crystal can be so doped or so heated isn't calculated.", "The remaining notes are on the crystal's structure and ground state.", "r²SCAN puts Cu's and Ag's filled d levels too high, so such a compound's gap is typically 0.6 to 1.1 eV too narrow, and can close."], "caution": "Some of these results are doubtful; see the notes after them.", "structure": {"cell": {"a": 20.693, "b": 3.966, "c": 5.594, "beta": 105.4}, "sites": [["Cu", "2a", 0, 0, 0], ["Cu", "2a", 0.1904, 0, 0.1943], ["Hg", "2a", 0.4031, 0, 0.4162], ["In", "2a", 0.5949, 0, 0.6054], ["In", "2a", 0.7924, 0, 0.8068], ["S", "2a", 0.0946, 0, 0.3321], ["S", "2a", 0.2857, 0, 0.526], ["S", "2a", 0.4997, 0, 0.7936], ["S", "2a", 0.6939, 0, 0.9818], ["S", "2a", 0.9012, 0, 0.1216]], "relaxed_in": "r²SCAN", "starting_structure": "a calculated one, made by putting other elements into a structure from the Materials Project or the Crystallography Open Database and relaxing it with the learned potential PET-OMat"}, "values": {"net_doping_per_cm3": [1e+18, 1e+19, 1e+20, 1e+21], "seebeck_coefficient_microvolt_per_K": {"300 K": [-24, 116, 124, 44], "600 K": [-49, -4, 159, 88], "900 K": [-60, -42, 120, 127]}, "seebeck_coefficient_with_scattering_by_density_of_states_microvolt_per_K": {"300 K": [-50, null, -95, -9], "600 K": [-42, -55, -120, -29], "900 K": [-41, -46, -90, -95]}, "seebeck_coefficient_by_axis_microvolt_per_K": {"best conducting": {"300 K": [57, 189, 121, 31], "600 K": [32, 95, 172, 74], "900 K": [15, 45, 177, 117]}, "second": {"300 K": [-70, 47, 138, 52], "600 K": [-81, -50, 155, 94], "900 K": [-85, -73, 85, 124]}, "third": {"300 K": [-123, -144, 56, 129], "600 K": [-128, -138, -17, 181], "900 K": [-126, -128, -68, 208]}}, "conductivity_over_relaxation_time_1e18_per_ohm_m_s": {"300 K": [0.73, 0.77, 3.7, 18], "600 K": [1.9, 1.7, 3.2, 17], "900 K": [3.4, 3.2, 3.5, 16]}, "conductivity_over_relaxation_time_by_axis_1e18_per_ohm_m_s": {"best conducting": {"300 K": [1.0, 1.5, 8.7, 34], "600 K": [2.3, 2.4, 6.8, 33], "900 K": [3.8, 3.8, 6.2, 31]}, "second": {"300 K": [0.69, 0.55, 2.1, 15], "600 K": [1.9, 1.6, 2.2, 15], "900 K": [3.6, 3.3, 2.9, 13]}, "third": {"300 K": [0.52, 0.27, 0.16, 3.5], "600 K": [1.6, 1.2, 0.48, 4.0], "900 K": [2.9, 2.6, 1.3, 4.3]}}, "undoped_seebeck_coefficient_microvolt_per_K": {"300 K": -41, "600 K": -54, "900 K": -61}, "undoped_seebeck_coefficient_with_scattering_by_density_of_states_microvolt_per_K": {"300 K": -44, "600 K": -41, "900 K": -40}, "undoped_seebeck_coefficient_by_axis_microvolt_per_K": {"best conducting": {"300 K": 31, "600 K": 24, "900 K": 12}, "second": {"300 K": -78, "600 K": -83, "900 K": -86}, "third": {"300 K": -117, "600 K": -127, "900 K": -125}}, "undoped_conductivity_over_relaxation_time_1e18_per_ohm_m_s": {"300 K": 0.78, "600 K": 1.9, "900 K": 3.5}, "undoped_conductivity_over_relaxation_time_by_axis_1e18_per_ohm_m_s": {"best conducting": {"300 K": 1.0, "600 K": 2.3, "900 K": 3.8}, "second": {"300 K": 0.75, "600 K": 2.0, "900 K": 3.6}, "third": {"300 K": 0.58, "600 K": 1.6, "900 K": 3.0}}, "undoped_carriers_of_each_sign_per_cm3": {"300 K": 2.3e+18, "600 K": 8.7e+18, "900 K": 2e+19}, "fermi_level_below_the_valence_band_top_eV": {"300 K": [-0.07, -0.04, 0.04, 0.23], "600 K": [-0.14, -0.11, 0.0, 0.21], "900 K": [-0.2, -0.18, -0.06, 0.17]}, "conductivity_mass_in_electron_masses": {"300 K": [0.68, 0.68, 0.78, 1.6], "600 K": [0.92, 0.93, 1.0, 1.6], "900 K": [1.2, 1.2, 1.3, 1.8]}, "seebeck_mass_in_electron_masses": {"300 K": [1.2, 1.2, 1.1, 1.5], "600 K": [1.1, 1.1, 1.1, 1.5], "900 K": [1.2, 1.2, 1.3, 1.7]}, "highest_power_factor_over_relaxation_time_1e10_W_per_m_K2_s": {"300 K": 5.7, "600 K": 13, "900 K": 26}, "doping_at_that_power_factor_per_cm3": {"300 K": 8e+19, "600 K": 1e+21, "900 K": 1e+21}, "seebeck_coefficient_at_that_power_factor_microvolt_per_K": {"300 K": 140, "600 K": 88, "900 K": 127}, "with_a_coefficient_of_at_least_100_microvolt_per_K": {"highest_power_factor_over_relaxation_time_1e10_W_per_m_K2_s": {"600 K": 12}, "doping_at_that_power_factor_per_cm3": {"600 K": 6e+20}, "seebeck_coefficient_at_that_power_factor_microvolt_per_K": {"600 K": 100}}, "gap_of_these_bands_eV": 0.0}, "ground_state": {"method": "r²SCAN", "program": "dft", "energy_above_hull_meV_per_atom": 13, "magnetic_order": "none"}, "notes_on_the_results": {"notes": ["The undoped crystal's own electrons and holes change the coefficient by 10 μV/K or more up to 10¹⁹ per cm³ at 300 K, up to 10²⁰ at 600 K and up to 10²⁰ at 900 K, and the second set's often at heavier doping and lower temperature too. Those values, of which some even have their sign reversed, hang on the gap, and on giving electrons and holes the same relaxation time. r²SCAN can close a real gap.", "The bands have next to no gap or overlap, against a gap or overlap of under 0.05 eV without spin–orbit coupling. A narrow gap or an overlap can change much with the method, and these results with it.", "Within 0.3 eV of their top, the valence bands have maxima at the zone-boundary point k = (1, 0, 0) (one valley), at Γ (one valley, 0.16 eV lower) and at Γ (one valley, 0.25 eV lower). Here k is in the reciprocal axes of the conventional cell. Valleys with a barrier of under 15 meV between them count as one. Where two bands cross, the interpolation can make the crossing look like a valley.", "The sums count the calculated bands' states within 1.2 eV of the band edges, with BoltzTraP2's limit on the Fermi function's argument (fd._FD_XMAX) set to 60. For the second set, our script finds the mean squared velocity at each energy in bins of 0.005 meV, on up to eight randomly shifted k-meshes.", "BoltzTraP2 interpolated the bands from 890 k-points that symmetry leaves distinct, and misses further points near the edges by about 1 meV. The crystal's lattice planes lie up to 10.0 Å apart, so each k-point near a band edge was put on a line of 16 across the zone, at right angles to those planes. As a check, the sums were repeated with lines of half as many, and with a Fourier series that is smoother from one line to the next, and on a coarser mesh of the interpolated bands, each time with other random shifts. That changes the given tables of Seebeck coefficients and conductivities by 5% or less, with a coefficient's size taken as at least 86 μV/K and at most 500. Any that it changes by over 5%, or doesn't give, is null, as is an axis's coefficient wherever its conductivity is. So is any mass or power factor that rests on one, or itself changes by over 10%, or whose best doping isn't settled.", "If the real crystal has a gap, even HSE06 may leave it too narrow or closed, since the structure was relaxed without one, which can move the bonds that set it.", "The values without an axis are for grains of all orientations side by side. In so low a symmetry the axes are the conductivity's principal ones, which are found anew at each doping and temperature. It can conduct under 5% as well along the third as it does at best, so the coefficient there is of little use, and a few carriers of the other sign can set it.", "The highest power factor is sought among the dopings of 10¹⁷ to 10²¹ per cm³ that give the coefficient the carriers' own sign, and leave the Fermi level within 0.5 eV of the gap. At 600 and 900 K it is still rising at one of those limits. At 600 K its coefficient is under 100 μV/K in size, so the carriers' own conduction of heat would leave a poor thermoelectric."]}, "run_times": {"this_property": ["r²SCAN+SOC single point with band energies, 7 runs (10 atoms, 288 k-points): from 46 s (bands at 14 k-points) to 5.8 min (bands at 227 k-points) on 16 vCPUs, summing to 20 min.", "BoltzTraP2, band interpolation and Boltzmann transport, 4 runs (10 atoms, 14 bands): from 71 s to 2.4 min (both of those: 890 irreducible k-points) on 4 vCPUs (AMD EPYC), summing to 7.2 min.", "BoltzTraP2, band interpolation and search for valleys (10 atoms, 14 bands, 214 irreducible k-points): 21 s on 4 vCPUs (AMD EPYC).", "Together these used 5.8 vCPU-hours."]}}